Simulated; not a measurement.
{"formula": "K3HPo", "space_group": "Pm-3m", "property": "relaxed structure and formation energy", "method": {"name": "r²SCAN+rVV10", "program": "our DFT code", "known_error": "On compounds with a large volume per atom in our tests, it missed measured formation enthalpies by 0.06 eV per atom and volumes by 1.7% on average."}, "notes": ["A learned potential took the relaxation's first steps, and DFT finished it. No distortion of lower symmetry was looked for, except any that an order of spins or orbitals brings, so the crystal may be unstable against one.", "The values with spin–orbit coupling rest on a further run, with no atom moved. All the others leave it out. In our tests on six compounds, our DFT code and VASP differed by 0.01 eV per atom on average in the coupling's effect on the formation energy.", "The hull is built from a list of measured and predicted phases of these elements, in the same method. Most of those were relaxed by a learned potential and then loosely by DFT, which in a few left the potential's cell as it was.", "Without spin–orbit coupling, which lowers free atoms of Tl, Pb, Bi and Po, the cohesive energy is too high.", "The density takes Po's mass number as 209.", "The formation energy leaves out zero-point energy, which matters with so much hydrogen.", "Our list of phases has no other structure of this formula, so none was compared.", "Nearly all the compounds of Po from which the hull is built are copies of like elements' compounds, so a missing competing phase is likelier than usual.", "Polonium has no stable isotope, so this crystal is radioactive.", "Without spin–orbit coupling, the gap in r²SCAN+rVV10 of a compound of Pb, Bi or Po can be far wider than the real one, as it is in PbTe and Bi₂Te₃.", "With spin–orbit coupling a gap in r²SCAN+rVV10 is usually too narrow, so it needn't be nearer the real one than the gap without."], "values": {"formation_energy_eV_per_atom": -0.81, "energy_above_hull_meV_per_atom": 0, "cohesive_energy_eV_per_atom": 2.32, "band_gap_eV": 3.13, "gap_is_direct": true, "least_direct_gap_eV": 3.13, "density_g_per_cm3": 3.5, "volume_Å3_per_atom": 31.05, "magnetic_order": "none", "formation_energy_with_spin_orbit_eV_per_atom": -0.766, "band_gap_with_spin_orbit_eV": 2.54, "least_direct_gap_with_spin_orbit_eV": 2.54, "dimensions_of_bonding": 3, "is_polar": false, "nearest_neighbours_Å": {"K–H": 2.69, "K–Po": 3.8}, "neighbours": {"K": "2 H at 2.69 Å (180° apart), 8 K at 3.80 Å and 4 Po at 3.80 Å", "H": "6 K at 2.69 Å [HK₆ octahedron]", "Po": "12 K at 3.80 Å [cuboctahedron]"}, "lowest_mixture_of_other_formulas": [{"formula": "K2Po", "space_group": "Pnma", "share_of_atoms": 0.6, "formation_energy_eV_per_atom": -1.07, "structure_is_by_analogy": true}, {"formula": "KH", "space_group": "Fm-3m", "share_of_atoms": 0.4, "formation_energy_eV_per_atom": -0.309, "structure_is_from": "the Materials Project"}], "energy_above_that_mixture_meV_per_atom": -45}, "structure": {"cell": {"a": 5.375}, "sites": [["K", "3c", 0, 0.5, 0.5], ["H", "1b", 0.5, 0.5, 0.5], ["Po", "1a", 0, 0, 0]], "relaxed_in": "r²SCAN+rVV10", "before_relaxation": {"source": "a guess, made by putting other elements into another crystal's structure, with its cell estimated from like compounds, by learned potentials and a fit to DFT's volumes", "space_group": "Pm-3m", "cell": {"a": 5.375}, "sites": [["K", "3c", 0, 0.5, 0.5], ["H", "1b", 0.5, 0.5, 0.5], ["Po", "1a", 0, 0, 0]]}}, "notes_on_the_results": {"notes": ["The formation energy is relative to bcc K, H₂ molecules and simple cubic Po.", "The relaxed crystal is itself among the listed phases, one built by analogy with a form of K₃HTe.", "No moments survive from a start with parallel spins.", "The band gap is direct, at Γ."]}, "run_times": {"relaxation_and_ground_state": ["The learned potential PET-MAD, first guess at the structure, which DFT may not use (5 atoms): 14 s on 4 vCPUs (Intel Xeon).", "Our DFT code, r²SCAN+rVV10 single point, 3 runs (5 atoms): from 3 s (54 k-points) to 8 s (54 k-points, spin-polarised) on 4 vCPUs (AMD EPYC), summing to 15 s.", "Our DFT code, r²SCAN+rVV10 relaxation (5 atoms, 54 k-points, 5 steps): 20 s on 4 vCPUs (Intel Xeon).", "Our DFT code, r²SCAN+rVV10 single point with band energies, 2 runs (5 atoms, 54 k-points): 3 s (bands at 2 k-points) and 4 s (bands at 36 k-points) on 4 vCPUs (AMD EPYC).", "Our DFT code, r²SCAN+rVV10+SOC single point with band energies (5 atoms, 54 k-points, bands at 7 k-points): 18 s on 4 vCPUs (Intel Xeon).", "Our DFT code, r²SCAN+rVV10+SOC single point with band energies (5 atoms, 54 k-points, with a search for the band edges over many further k-points): 17 s on 16 vCPUs (Intel Xeon).", "Together these used 9.5 vCPU-minutes."]}}